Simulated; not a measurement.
{"formula": "La6GeAs3S2", "space_group": "C2/m", "property": "orbital make-up of the electronic states", "method": {"name": "r²SCAN+rVV10, with Löwdin's projections of the states", "program": "our DFT code", "known_error": "In our tests on 61 crystals, our DFT code and VASP agreed within 0.05 eV on a centre and 1 point on a share nine times in ten, but another choice of orbitals often changes a share by 10 to 60% of itself, and typically moves a centre by 0.1 eV, or by 0.3 for an early metal's d and 0.7 for a metal's p."}, "notes": ["Our DFT code projects the states on free atoms' orbitals, made orthogonal by Löwdin's method, and our own script averages over energy, so counts and shares are approximate.", "A shell's centre is the mean energy of the middle 80% of its filled states, over all its element's atoms, and its marks are the means around their 10% and 90% points. Its count includes its share of the bonds, so a formally empty shell has one too.", "Energies are from the Fermi level, and states are counted down to −12 eV, or −17 for La 5d, Ge 4s, Ge 4p, As 4s, As 4p and S 3p. A shell may have gaps between its marks, so its centre is a mean and needn't be a level. Weight in a distant band can pull a mark far out, and the centre too.", "Densities of states are of both spins, and are converged to about 5%, except beside narrow peaks and in dips. Those at the Fermi level are averaged over about 0.1 eV, so beside a steep edge they take in its tail.", "The rest of the states lies in shells that aren't named, such as most elements' outer s, or in no orbital, as between the atoms. Most metals' empty p shells aren't projected on, so their neighbours' counts and shares take in part of that weight.", "The d shell of La is wide enough to take in part of the neighbours' states, so its weight in the filled states and at the Fermi level can be too high.", "The f shell of La is empty in the free atom, so its count is mixed in from other states, and its weight in the filled states and at the Fermi level depends much on the projection."], "values": {"filled_shells": {"La 5d": {"electrons_per_atom": 1.9, "centre_eV": null, "lower_mark_eV": null, "upper_mark_eV": -0.7}, "La 4f": {"electrons_per_atom": 0.2, "centre_eV": -2.0, "lower_mark_eV": -5.0, "upper_mark_eV": -0.4}, "Ge 4s": {"electrons_per_atom": 1.4, "centre_eV": -7.4, "lower_mark_eV": -7.5, "upper_mark_eV": -6.8}, "Ge 4p": {"electrons_per_atom": 3.0, "centre_eV": -1.1, "lower_mark_eV": -2.6, "upper_mark_eV": -0.6}, "As 4s": {"electrons_per_atom": 1.5, "centre_eV": -10.26, "lower_mark_eV": -10.4, "upper_mark_eV": -10.1}, "As 4p": {"electrons_per_atom": 3.8, "centre_eV": -2.31, "lower_mark_eV": -3.1, "upper_mark_eV": -1.7}, "S 3p": {"electrons_per_atom": 4.6, "centre_eV": -4.21, "lower_mark_eV": -4.6, "upper_mark_eV": -3.3}}, "states_at_the_fermi_level_per_eV_per_atom": 0.22, "mean_states_per_eV_per_atom_in_ranges_from_the_fermi_level": {"−1.5 to 0 eV": 0.39, "−0.3 to 0 eV": 0.22, "0 to 0.3 eV": 0.31, "0 to 1.5 eV": 0.57}, "shares_at_the_fermi_level_percent": {"La 5d": 67, "La 4f": 11, "Ge 4p": 9, "As 4p": 8, "S 3p": 2, "the rest": 3}, "states_at_the_fermi_level_per_eV_per_atom_of_its_element": {"La 5d": 0.3, "La 4f": 0.047, "Ge 4s": 0.001, "Ge 4p": 0.23, "As 4s": 0.001, "As 4p": 0.068, "S 3p": 0.031}}, "structure": {"cell": {"a": 18.771, "b": 4.316, "c": 8.618, "beta": 103.23}, "sites": [["La", "4i", 0.1659, 0, 0.082], ["La", "4i", 0.166, 0, 0.5832], ["La", "4i", 0.4991, 0, 0.7504], ["Ge", "2a", 0, 0, 0], ["As", "2c", 0, 0, 0.5], ["As", "4i", 0.3319, 0, 0.1699], ["S", "4i", 0.331, 0, 0.6626]], "relaxed_in": "r²SCAN+rVV10", "starting_structure": "a calculated one from the Alexandria database"}, "ground_state": {"method": "r²SCAN+rVV10", "program": "our DFT code", "energy_above_hull_meV_per_atom": 15, "magnetic_order": "none"}, "notes_on_the_results": {"notes": ["Part of La 5d lies far down, among the s bands, which pull its lower mark down to −8.4 eV, and can pull its centre too, which comes out at −2.75 eV, so neither is given as a value.", "Within 1.5 eV of the Fermi level the density of states, per eV and atom and averaged over about 0.1 eV, is highest (1.13) at the upper end of that range. Within 1.5 eV of the Fermi level it is lowest (0.026) at the lower end of that range."]}, "run_times": {"this_property": ["Our DFT code, r²SCAN+rVV10 single point with density of states (12 atoms, 405 k-points, 2,048-point k-mesh for the density of states): 2.2 min on 16 vCPUs (AMD EPYC)."]}}